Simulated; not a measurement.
{"formula": "HoMn6Sn6", "space_group": "P6/mmm", "property": "Bader charges", "method": {"name": "r²SCAN, with Bader's analysis of the density", "program": "our DFT code", "known_error": "In our tests on ten compounds of lanthanides with 4f in the core, our DFT code's charge on the lanthanide was 0.03 to 0.08 e higher than VASP's, and no other element's differed by more."}, "notes": ["Sites are numbered by element in the order of the structure's list, and are given only where an element's atoms differ by 0.05 e or more.", "A Bader charge is not an oxidation state: in a salt it's usually smaller, and in an alloy it also counts how the atoms share the space.", "Our own script averages the atoms' charges, and gives any maximum of the density on a bond between two like atoms of a non-metal or metalloid to those atoms.", "Electrons between the atoms, as in an electride, count as an atom's unless the density has a maximum there.", "The values leave out spin–orbit coupling.", "The remaining notes are on the crystal's structure and ground state.", "Ho is calculated as trivalent, with its 4f electrons held in the core, so their moment and levels are left out. Its PAW file is pslibrary's, regenerated with an added f projector that was set by agreement with VASP.", "The ground state's values with spin–orbit coupling are our DFT code's without it, plus the changes that VASP finds in r²SCAN, since our DFT code can't add it with our PAW files that hold 4f electrons in the core.", "r²SCAN can give a metal moments that are too large, or that the real one lacks, and can choose the wrong order.", "r²SCAN's large moments on Mn made several metals' volumes over 5% too large in our tests."], "caution": "The crystal's structure or ground state is in some doubt; see the notes after the results.", "structure": {"cell": {"a": 5.64, "c": 9.074}, "sites": [["Ho", "1a", 0, 0, 0], ["Mn", "6i", 0.5, 0, 0.2469], ["Sn", "2c", "1/3", "2/3", 0], ["Sn", "2d", "1/3", "2/3", 0.5], ["Sn", "2e", 0, 0, 0.338]], "relaxed_in": "r²SCAN", "starting_structure": "a calculated one from the Materials Project"}, "values": {"mean_charges_e": {"Ho": 1.49, "Mn": 0.26, "Sn": -0.51}, "charges_of_unlike_sites_e": {"Sn1": -0.81, "Sn2": -0.27, "Sn3": -0.45}, "mean_basin_volumes_Å3": {"Ho": 17.3, "Mn": 14.3, "Sn": 24.5}}, "ground_state": {"method": "r²SCAN", "program": "our DFT code", "energy_above_hull_meV_per_atom": 2, "magnetic_order_without_4f_moments": "antiferromagnetic", "kind_of_order_is_decided_in_this_method": false}, "notes_on_the_results": {"notes": ["The remaining notes are on the crystal's structure and ground state.", "The magnetic order is undecided, since the lowest states are too close to rank with confidence.", "In its magnetic order, a distortion strains the crystal by up to 0.5% and shifts atoms by up to 0.03 Å, which is averaged out in the structure that is given."]}, "run_times": {"this_property": ["Our DFT code, r²SCAN single point with Bader charges (26 atoms, 300 k-points, spin-polarised): 3.6 min on 16 vCPUs (AMD EPYC)."]}}